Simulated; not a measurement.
{"formula": "PdAg3", "space_group": "Pm-3m", "property": "relaxed structure and formation energy", "method": {"name": "r²SCAN", "program": "dft", "known_error": "On alloys and other crystals with few anions or none in our tests, it missed measured formation enthalpies by 0.05 eV per atom and volumes by 1.5% on average. Its competing phases and elements may have used any of our builds. Put on one zero, their energies agreed within 0.13 meV per atom in nine of ten, but about one magnetic run in fifty ended in another state."}, "notes": ["A learned potential took the relaxation's first steps, and DFT finished it. No distortion of lower symmetry was looked for, except any that an order of spins or orbitals brings, so the crystal may be unstable against one.", "The hull is built from a list of measured and predicted phases of these elements, in the same method. Most of those were relaxed by a learned potential and then loosely by DFT, which in a few left the potential's cell as it was.", "In our tests the cohesive energies of 22 transition metals missed by 0.4 eV per atom on average, and a compound carries its elements' errors in proportion.", "The states at the Fermi level are averaged over about 0.1 eV.", "The formation energy is relative to fcc Pd (ferromagnetic in r²SCAN, unlike the real metal; the moments lower that metal by about 10 meV per Pd atom) and fcc Ag."], "structure": {"cell": {"a": 4.049}, "sites": [["Pd", "1a", 0, 0, 0], ["Ag", "3c", 0, 0.5, 0.5]], "relaxed_in": "r²SCAN", "before_relaxation": {"source": "a calculated one from the Alexandria database", "space_group": "Pm-3m", "cell": {"a": 4.096}, "sites": [["Pd", "1a", 0, 0, 0], ["Ag", "3c", 0, 0.5, 0.5]]}}, "values": {"formation_energy_eV_per_atom": -0.071, "energy_above_hull_meV_per_atom": 0, "cohesive_energy_eV_per_atom": 3.25, "band_gap_eV": 0.0, "states_at_fermi_level_per_eV_per_atom": 0.29, "unenhanced_sommerfeld_coefficient_mJ_per_K2_per_mol_of_atoms": 0.67, "density_g_per_cm3": 10.76, "volume_Å3_per_atom": 16.6, "magnetic_order": "none", "dimensions_of_bonding": 3, "is_polar": false, "nearest_neighbours_Å": {"Pd–Ag": 2.86}, "neighbours": {"Pd": "12 Ag at 2.86 Å [cuboctahedron]", "Ag": "4 Pd at 2.86 Å and 8 Ag at 2.86 Å [cuboctahedron]"}, "lowest_mixture_of_other_formulas": [{"formula": "Pd3Ag8", "space_group": "C2/m", "share_of_atoms": 0.786, "formation_energy_eV_per_atom": -0.075, "structure_is_from": "Alexandria"}, {"formula": "PdAg5", "space_group": "Cmmm", "share_of_atoms": 0.214, "formation_energy_eV_per_atom": -0.052, "structure_is_from": "Alexandria"}], "energy_above_that_mixture_meV_per_atom": -1}, "notes_on_the_results": {"notes": ["Another structure of this formula, one built by analogy with a form of PdCu₃, in space group P4/mmm, lies 4 meV per atom below the crystal, which counts as a tie, and has nearly the same volume.", "The relaxed crystal is itself among the listed phases, one built by analogy.", "No lower state came from starting with parallel spins."]}, "run_times": {"relaxation_and_ground_state": ["The learned potential PET-MAD, first guess at the structure, which DFT may not use (4 atoms): 10 s on 4 vCPUs (AMD EPYC).", "r²SCAN single point, 4 runs (4 atoms): from 4 s (500 k-points, light settings) to 6 s (500 k-points, spin-polarised, light settings) on 4 vCPUs (AMD EPYC), summing to 20 s.", "r²SCAN relaxation, 2 runs (4 atoms): 7 s (9×9×9 k-mesh, 5 steps) and 10 s (3,456 k-points, 2 steps) on 4 vCPUs (AMD EPYC).", "r²SCAN single point with band energies (4 atoms, 686 k-points, bands at 140 k-points): 8 s on 4 vCPUs (AMD EPYC).", "Together these used 3.7 vCPU-minutes."]}}